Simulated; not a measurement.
{"formula": "CrZrF6", "space_group": "I4/mmm", "property": "altermagnetism and spin splitting", "method": {"name": "r²SCAN+U (U = 1 eV on Cr)", "program": "dft", "known_error": "Its classing of a given order agreed with a second analysis for all 137 antiferromagnets in our tests, so it is as sure as the calculated order and structure."}, "notes": ["These values belong to the calculated collinear order, which may well not be the real one, and another order would have others.", "In the calculated order, spins are opposed in half of the Cr–Cr pairs at 5.70 Å and in half at 5.89 Å. The real crystal's pattern can be another.", "The remaining notes are on the crystal's structure and ground state.", "In our tests on five chlorides and bromides, the gap in r²SCAN with a U was up to 1.5 eV too narrow. We have tested no fluoride, whose gap may be several eV too narrow.", "r²SCAN+U can choose the wrong magnetic order, or give one to a crystal that really has none.", "With a U, an order of the d orbitals can distort a crystal far more than it really does."], "caution": "The crystal's structure or ground state is in some doubt; see the notes after the results.", "values": {"is_altermagnet": false, "largest_spin_moment_within_a_sphere_μB": 3.16}, "structure": {"cell": {"a": 5.701, "c": 8.592}, "sites": [["Cr", "2a", 0, 0, 0], ["Zr", "2b", 0, 0, 0.5], ["F", "4e", 0, 0, 0.2689], ["F", "8h", 0.2484, 0.2484, 0]], "relaxed_in": "r²SCAN+U (U = 1 eV on Cr)", "starting_structure": "a calculated one from the Materials Project"}, "ground_state": {"method": "r²SCAN+U", "program": "dft", "energy_above_hull_meV_per_atom": 37, "magnetic_order": "antiferromagnetic"}, "notes_on_the_results": {"notes": ["It isn't an altermagnet, since a translation takes one spin's atoms to the other's, which makes the two spins' bands the same at every k-point. None of the orders that were searched is one.", "The remaining notes are on the crystal's structure and ground state.", "The crystal's relaxation began in space group Fm-3m with 8 atoms in the primitive cell, and didn't keep that symmetry.", "The lowest calculated mixture of competing phases rests on the fitted energy of Cr, with which that metal's compounds are usually off by 0.1 eV for each of its atoms, and seldom by over 0.3. Alloys and other metal-rich compounds of Cr are left out in r²SCAN+U, and one of them might lower the mixture."]}}